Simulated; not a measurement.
{"formula": "VPd6Ag5", "space_group": "Cmmm", "property": "electric field gradients and quadrupole couplings", "method": {"name": "r²SCAN", "program": "our DFT code", "known_error": "These runs use our DFT code's usual PAW data, as the ground state did."}, "notes": ["The gradients are for atoms at rest. Vzz is the tensor's principal value of largest size. A coupling is the size of eQVzz/h, for the isotope's tabulated quadrupole moment Q (Stone, IAEA, INDC(NDS)-0833, 2021). A site's number counts its element's sites in the structure's order.", "The gradients are those of the magnetic state, whose order, uneven filling of the orbitals or slight distortion can give a site a gradient or an asymmetry that the structure's symmetry forbids. Where it makes a site's atoms differ, the largest is given. An NQR line leaves out the hyperfine field of that order, which would split it.", "The remaining notes are on the crystal's structure and ground state.", "r²SCAN can give a metal moments that are too large, or that the real one lacks, and can choose the wrong order."], "caution": "Some of these results are doubtful; see the notes after them.", "structure": {"cell": {"a": 4.063, "b": 12.19, "c": 7.646}, "sites": [["V", "2a", 0, 0, 0], ["Pd", "4l", 0, 0.5, 0.2334], ["Pd", "8n", 0, 0.1618, 0.2439], ["Ag", "2d", 0, 0, 0.5], ["Ag", "4i", 0, 0.3303, 0], ["Ag", "4j", 0, 0.3344, 0.5]], "relaxed_in": "r²SCAN", "starting_structure": "a guess, made by putting other elements into a known structure and scaling its cell"}, "values": {"sites": {"V": {"Vzz_1e21_V_per_m2": -1.82, "asymmetry": 0.93, "Vzz_axis": "along c", "isotope": "51V", "quadrupole_coupling_size_MHz": 2.29, "highest_NQR_line_MHz": 0.445}, "Pd1": {"Vzz_1e21_V_per_m2": -5.65, "asymmetry": 0.77, "isotope": "105Pd", "quadrupole_coupling_size_MHz": 90.2, "highest_NQR_line_MHz": 24.8}, "Pd2": {"Vzz_1e21_V_per_m2": 5.83, "asymmetry": 0.17, "isotope": "105Pd", "quadrupole_coupling_size_MHz": 93.1, "highest_NQR_line_MHz": 27.8}, "Ag1": {"Vzz_1e21_V_per_m2": 3.19, "asymmetry": 0.1}, "Ag2": {"Vzz_1e21_V_per_m2": -2.25, "asymmetry": 0.11}, "Ag3": {"Vzz_1e21_V_per_m2": 2.43, "asymmetry": 0.74}}}, "ground_state": {"method": "r²SCAN", "program": "our DFT code", "energy_above_hull_meV_per_atom": 46, "magnetic_order": "antiferromagnetic", "kind_of_order_is_decided_in_this_method": false}, "notes_on_the_results": {"notes": ["At V, a coarser mesh of k-points changes the gradient by 8%.", "The gradient at Pd1 and Pd2 is what is left of large parts that cancel. In our repeats of gradients over 0.3 × 10²¹ V/m² that passed our other checks, our DFT code's and VASP's sizes differed by over a quarter at 3 of 36 sites of Pd.", "At Pd1, Pd2, Ag1, Ag2 and Ag3, a coarser mesh of k-points may change the gradient by up to a quarter, or by 0.04 × 10²¹ V/m² where it is small.", "Where the asymmetry is near 1, Vzz's sign and axis say little.", "The remaining notes are on the crystal's structure and ground state.", "The magnetic order is undecided, since the states that were compared may fill their orbitals differently."]}, "run_times": {"this_property": ["Our DFT code, r²SCAN single point with electric field gradients (24 atoms, 480 k-points, spin-polarised): 7.9 min on 16 vCPUs (Intel Xeon).", "Our DFT code, r²SCAN single point with electric field gradients on a coarser k-mesh as a check (24 atoms, 240 k-points, spin-polarised): 1.9 min on 16 vCPUs (Intel Xeon).", "Together these used 2.6 vCPU-hours."]}}